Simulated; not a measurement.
{"formula": "La2O2(SeO4)", "space_group": "C2/c", "property": "large polarons", "method": {"name": "r²SCAN, by Fröhlich's model and Feynman's solution of it, from the band masses, the Born charges and the vibrations at Γ", "program": "dft", "known_error": "In our tests on six simple semiconductors and halides, the electrons' coupling lay within 20% of the value that follows from measurements in five (listed by Devreese, arXiv:cond-mat/0004497) and was half of it in CuCl (whose measured phonon we took from memory), and holes, edges of d or f bands and compounds of Pb, Bi or Po weren't tested."}, "notes": ["Spin–orbit coupling is left out. Where an edge is made of the levels of Se, other than s levels, it can change that carrier's mass severalfold, and the other values change with the mass.", "Masses are in electron masses, at the polar phonons' energy from each band edge, and α is the Fröhlich coupling. The model leaves out short-range forces, which can trap a carrier whatever its α.", "Here k is in the reciprocal vectors of the cell that is given.", "The remaining notes are on the crystal's structure and ground state.", "The gap in r²SCAN is typically 20 to 30% too narrow, by our tests."], "structure": {"cell": {"a": 14.557, "b": 4.386, "c": 8.491, "beta": 107.18}, "sites": [["La", "8f", 0.1708, 0.0065, 0.0853], ["Se", "4e", 0, 0.4542, 0.25], ["O", "8f", 0.001, 0.2301, 0.4067], ["O", "8f", 0.0985, 0.3397, 0.7982], ["O", "8f", 0.2463, 0.4811, 0.6232]], "relaxed_in": "r²SCAN", "starting_structure": "a calculated one from the Open Quantum Materials Database"}, "values": {"electron_frohlich_coupling": 2.66, "electron_polaron_binding_meV": 148, "electron_polaron_mass_m_e": 1.3, "hole_frohlich_coupling": 7.41, "hole_polaron_binding_meV": null, "hole_polaron_mass_m_e": null, "mean_longitudinal_polar_phonon_meV": 54}, "ground_state": {"method": "r²SCAN", "program": "dft", "energy_above_hull_meV_per_atom": 0, "magnetic_order": "none"}, "notes_on_the_results": {"notes": ["ε∞ is 3.84 and ε₀ is 14.7, and 1/ε∞ − 1/ε₀, as a mean over directions, is 0.192. The longitudinal polar modes that screen most lie between 20 and 110 meV. One mean stands for them only roughly.", "Electrons, at Γ: the conductivity mass is 0.74, and α uses ⟨√m⟩² = 0.71. Summed over the polar modes, α is 2.66, and with a mean phonon of 54 meV the length √(ħ/2mω) is 10.0 Å. The polaron is bound by 148 meV, and its mass is 1.3.", "Holes, at a point near k = (0.69, 0.29, −0.4): the conductivity mass is 3.5, and α uses ⟨√m⟩² = 5.6. Summed over the polar modes, α is 7.41, and with a mean phonon of 53 meV the length √(ħ/2mω) is 3.6 Å. The polaron is bound by 467 meV, and its mass is 140. With the band's anisotropy, the coupling adds to the polaron's mass, to first order, as α = 10.25 would in a round band. By direction and band, the masses run from about 1.6 to 45 or more, so one mass stands for them only roughly. The polaron's binding and mass count as no value, since so strongly coupled a carrier may well trap itself and hop, which a large polaron's model doesn't describe.", "Each band within 0.12 eV of an edge is calculated out to 0.4 Å⁻¹ from it, and interpolated smoothly between the calculated directions. The conductivity mass is from the carriers' mean squared speed in those bands, by Boltzmann's weights. Their kT is set to two fifths of the phonons' energy, so that a parabolic band's current would be carried at that energy.", "For the coupling and the range of masses, a band is taken as a parabola in each direction, which understates α and the polaron's mass where it flattens further out. Where it doesn't reach the phonons' energy, the parabola is fitted where it comes nearest to that, and is rough. In the coupling, a split-off band counts by its Boltzmann factor at 300 K, or is left out if it's over 0.04 eV away and flat in some direction. A polaron's mass is the conductivity mass times the factor that Feynman's whole solution gives for the ellipsoid that best fits its band."]}, "run_times": {"this_property": ["r²SCAN DFPT Γ-point phonons, permittivity and Born charges with their ground state (18 atoms, 36 k-points, further k-points of its own for the field's response): 31 s on 16 vCPUs (AMD EPYC).", "r²SCAN single point with band energies, 2 runs (18 atoms, 36 k-points): 14 s (bands at 105 k-points) and 25 s (bands at 393 k-points) on 16 vCPUs (AMD EPYC).", "r²SCAN single point with band energies (18 atoms, 36 k-points, bands at 1 k-point): 11 s on 4 vCPUs (AMD EPYC).", "Together these used 19 vCPU-minutes."]}}